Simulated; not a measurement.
{"formula": "AgZn2Ga8", "space_group": "C2/m", "property": "electric field gradients and quadrupole couplings", "method": {"name": "r²SCAN", "program": "dft", "known_error": "In our tests on 74 crystals, 83 quadrupole couplings of various elements lay typically 10% from the measured ones, and within 25% four times in five, though small ones can be far off."}, "notes": ["The gradients are for atoms at rest. Vzz is the tensor's principal value of largest size. A coupling is the size of eQVzz/h, for the isotope's tabulated quadrupole moment Q (Stone, IAEA, INDC(NDS)-0833, 2021). A site's number counts its element's sites in the structure's order."], "caution": "Some of these results are doubtful; see the notes after them.", "values": {"sites": {"Ag": {"Vzz_1e21_V_per_m2": 1.66, "asymmetry": 0.6}, "Zn": {"Vzz_1e21_V_per_m2": 4.35, "asymmetry": 0.73, "isotope": "67Zn", "quadrupole_coupling_size_MHz": 12.8, "highest_NQR_line_MHz": 3.55}, "Ga1": {"Vzz_1e21_V_per_m2": -5.72, "asymmetry": 0.46, "Vzz_axis": "at 31° to its shortest bond (to Zn)", "isotope": "69Ga", "quadrupole_coupling_size_MHz": 23.6, "highest_NQR_line_MHz": 12.2}, "Ga2": {"Vzz_1e21_V_per_m2": -5.65, "asymmetry": 0.01, "Vzz_axis": "towards a neighbouring Zn", "isotope": "69Ga", "quadrupole_coupling_size_MHz": 23.4, "highest_NQR_line_MHz": 11.7}, "Ga3": {"Vzz_1e21_V_per_m2": 1.88, "asymmetry": 0.99, "isotope": "69Ga", "quadrupole_coupling_size_MHz": 7.78, "highest_NQR_line_MHz": 4.48}}}, "structure": {"cell": {"a": 10.75, "b": 8.263, "c": 4.701, "beta": 101.32}, "sites": [["Ag", "2a", 0, 0, 0], ["Zn", "4i", 0.1274, 0, 0.5646], ["Ga", "4i", 0.2501, 0, 0.1431], ["Ga", "4i", 0.3734, 0, 0.7066], ["Ga", "8j", 0.0662, 0.2882, 0.7776]], "relaxed_in": "r²SCAN", "starting_structure": "a calculated one from the Alexandria database"}, "ground_state": {"method": "r²SCAN", "program": "dft", "energy_above_hull_meV_per_atom": 109, "magnetic_order": "none"}, "notes_on_the_results": {"notes": ["At Ga3, a coarser mesh of k-points changes the gradient by 7%.", "By Löwdin's projections, Ga1's p orbital along the axis of Vzz holds 0.89 electrons, and the two across it 0.71 each on average; Ga2's p orbital along the axis of Vzz holds 0.75 electrons, and the two across it 0.56 each on average; Ga3's p orbital along the axis of Vzz holds 0.65 electrons, and the two across it 0.74 each on average. These counts move charge from anions to cations, so they compare only between sites with like neighbours, and to about 0.03 electron. In our tests an imbalance of under 0.2 electron followed the gradient poorly.", "At Ag and Zn, a coarser mesh of k-points may change the gradient by up to a quarter, or by 0.04 × 10²¹ V/m² where it is small.", "Where the asymmetry is near 1, Vzz's sign and axis say little."]}, "run_times": {"this_property": ["r²SCAN single point with electric field gradients, 2 runs (11 atoms): 27 s (1,000 k-points) and 28 s (432 k-points) on 16 vCPUs (Intel Xeon).", "r²SCAN single point (11 atoms, 432 k-points): 23 s on 16 vCPUs (Intel Xeon).", "Together these used 21 vCPU-minutes."]}}